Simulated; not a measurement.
{"formula": "TaAuZn2", "space_group": "P4mm", "property": "optical response and colour of a metal", "method": {"name": "r²SCAN", "program": "dft", "known_error": "In our tests on 21 metals, its reflectance near 633 nm missed the measured one by 4 percentage points in the median, but by 19 to 28 in copper, TiN and AuAl₂, and in an earlier test by 38 in VN."}, "notes": ["The spectrum is that of independent particles, without local fields or spin–orbit coupling. The free electrons' damping isn't calculated, but taken as 0.1 eV. The transitions between bands are smeared by 0.1 eV, and their lifetimes, which would smooth peaks and dips, are left out.", "A reflectance is a flat surface's at normal incidence, and the colour is that of its mirror reflection in daylight. They and ε are means over polarisations. The film is free-standing and has that mean ε, and the sunlight is AM1.5G. The sphere is far smaller than the wavelength, and a value for a range is a mean over photon energy. The dip is the lowest clear local minimum from 390 to 750 nm, and its place is only rough.", "r²SCAN puts the filled d bands of Au too high, so any transitions from them begin too low, in a true metal by some tenths of an eV.", "The lowest plasmon is taken as the first energy at which ε₁ rises through zero with an ε₂ under 2, or under 5 if that zero is sharp. The strongest peak of energy loss can lie far higher. Over 8 eV ε₁ often grazes zero, so the plasmon can be many eV wide, and another zero could have counted. Its energy hasn't been tested against measurement."], "values": {"unscreened_plasma_energy_of_free_electrons_eV": 5.61, "least_unscreened_plasma_energy_over_polarisations_eV": 4.54, "polarisation_of_plasmon_and_onset": "across c", "lowest_plasmon_eV": 14.57, "interband_onset_eV": null, "reflectance_percent": {"450 nm": 49, "550 nm": 55, "633 nm": 55, "650 nm": 54}, "permittivity_at_633_nm": {"ε1": 2.2, "ε2": 23}, "dip_in_reflectance": {"wavelength_nm": 450, "reflectance_percent": 49}, "interband_ε2": {"0.5 eV": 30, "0.75 eV": 20, "1 eV": 34, "1.25 eV": 28, "1.5 eV": 31, "2 eV": 23, "3 eV": 18, "5 eV": 11}, "colour_CIELAB": {"L*": 79, "a*": 0, "b*": 5, "C*": 5}, "sunlight_absorbed_by_an_opaque_piece_percent": 41, "daylight_through_a_10_nm_film_percent": 21, "width_of_hyperbolic_range_eV": 0.04, "absorption_of_a_small_sphere_in_water_um2_per_um3": {"400 to 700 nm": 13, "700 to 1350 nm": 5.0}, "mean_interband_ε2_from_800_to_2500_nm": 28}, "structure": {"cell": {"a": 2.911, "c": 7.361}, "sites": [["Ta", "1a", 0, 0, 0], ["Au", "1b", 0.5, 0.5, 0.2787], ["Zn", "1a", 0, 0, 0.5249], ["Zn", "1b", 0.5, 0.5, 0.7482]], "relaxed_in": "r²SCAN", "starting_structure": "a calculated one from the Alexandria database"}, "ground_state": {"method": "r²SCAN", "program": "dft", "energy_above_hull_meV_per_atom": 86, "magnetic_order": "none"}, "notes_on_the_results": {"notes": ["The free electrons' plasma energy is 5.61 eV (6.1 across c and 4.5 along c). The plasmon is given for light polarised across c, where the crystal conducts best. That polarisation's ε₁ first rises through zero at 1.31 eV, but with an ε₂ of 26 that is too damped to count as a plasmon. The lowest zero that is sharp, or has little loss, is the plasmon at 14.57 eV.", "Up to 8 eV, the mean ε₂ of the transitions between bands has local peaks of 31 at 0.5 eV and 34 at 1.0 eV. For light polarised across c, the ε₂ of the transitions between bands is already over 1 at 0.3 eV, the lowest energy that is looked at, so no onset is given. A clear window, in which it stays under 1 just above the plasmon, is looked for only where the plasmon lies under 5 eV.", "The absorption of a small sphere of it in water has no strong, clear peak between 0.5 and 5 eV, but rises to 49 μm² per μm³ by 5 eV. The sphere's plasmon needs ε₁ near −3.5 and a small ε₂.", "From 0.65 eV to 1.30 eV, ε₁ is negative for one polarisation and positive for another, and that is the widest of several such stretches. But to count as hyperbolic it has to be larger in size than ε₂ in both, and no such range is 0.05 eV wide. Within that stretch it comes nearest at 0.78 eV, where ε is −34 + 30i across c and 23 + 21i along c."]}, "run_times": {"this_property": ["r²SCAN single point with independent-particle optics (4 atoms, 968 k-points, 484-point k-mesh for the optics, 54 bands, k·p interpolation between the k-points): 22 s on 4 vCPUs (AMD EPYC)."]}}